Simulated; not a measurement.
{"formula": "NbOBr3", "space_group": "P-42_1m", "property": "phonon spectrum", "method": {"name": "harmonic phonons by finite displacements in r²SCAN+rVV10", "program": "The DFT code for the forces and phonopy 4.13 for the interpolation, with our own scripts for the force constants and sums", "known_error": "In our tests of r²SCAN on insulators without moments, the highest optical frequency at Γ, without any longitudinal shift, was typically 1.3% from the measured one (91 crystals) and the entropy at 298 K 1.2% (62), with nine in ten within about 6 and 4%, but one soft polar mode was 30% too low."}, "notes": ["The force constants are from frozen waves at 6 distinct wavevectors, on a superlattice that is at least 7 Å across.", "The LO–TO splitting is from Born charges and ε∞ found by perturbation theory with r²SCAN.", "The optical frequencies at Γ are without the shift of the longitudinal modes.", "The sums over the modes are given whether or not the crystal survives to each temperature, and leave out anharmonicity and thermal expansion.", "An instability between the calculated wavevectors could be missed, as could a weak one to a uniform strain.", "The Debye temperature is that of a Debye spectrum with the same mean frequency, and can lie far from the usual one, which rests on the sound waves.", "The dispersion's lines are in the reciprocal axes of the conventional cell, and run from Γ up to the wave that doubles the primitive cell. A point with * is interpolated, which is least sure for the lowest branches, and can make a real mode imaginary. At ζ = 0 the longitudinal modes have their shift for that direction. On a superlattice under 10 Å across, a low mode with * can be off by half or more, as one was in our test of HfVGe.", "The remaining notes are on the crystal's structure and ground state.", "The gap of a halide in r²SCAN+rVV10 is typically 25 to 35% too narrow, by our tests."], "caution": "Some of these results are doubtful; see the notes after them.", "structure": {"cell": {"a": 11.576, "c": 3.884}, "sites": [["Nb", "4e", 0.1255, 0.6255, 0.204], ["O", "4e", 0.1153, 0.6153, 0.7458], ["Br", "4e", 0.3933, 0.8933, 0.7381], ["Br", "8f", 0.1058, 0.8346, 0.2532]], "relaxed_in": "r²SCAN+rVV10", "starting_structure": "a calculated one from the Materials Project"}, "values": {"has_imaginary_modes": false, "highest_frequency_cm-1": 913, "optical_frequencies_at_gamma_cm-1": [21, 32, 41, 41, 46, 48, 48, 53, 61, 61, 66, 71, 71, 73, 73, 76, 78, 81, 81, 81, 82, 87, 88, 93, 93, 117, 117, 122, 123, 140, 140, 154, 154, 183, 185, 189, 189, 256, 257, 257, 257, 261, 261, 263, 264, 268, 276, 276, 300, 308, 316, 322, 322, 618, 618, 619, 619], "highest_longitudinal_frequency_at_gamma_cm-1": 820, "frequencies_at_zone_boundary_cm-1": {"X": [20, 20, 21, 21, 30, 30, 42, 42, 48, 48, 56, 56, 63, 63, 70, 70, 75, 75, 80, 80, 81, 81, 82, 82, 85, 85, 93, 93, 118, 118, 122, 122, 140, 140, 154, 154, 184, 184, 191, 191, 256, 256, 257, 257, 261, 261, 263, 263, 275, 275, 290, 290, 314, 314, 334, 334, 618, 618, 619, 619], "M": [23, 23, 23, 23, 35, 35, 35, 35, 46, 46, 60, 60, 62, 62, 72, 72, 73, 73, 78, 78, 81, 81, 81, 81, 86, 86, 92, 92, 118, 118, 122, 122, 140, 140, 154, 154, 185, 185, 189, 189, 255, 255, 257, 257, 261, 261, 264, 264, 273, 273, 281, 281, 315, 315, 339, 339, 618, 618, 619, 619], "R": [47, 47, 49, 49, 52, 52, 63, 63, 65, 65, 68, 68, 70, 70, 77, 77, 80, 80, 82, 82, 88, 88, 91, 91, 101, 101, 113, 113, 149, 149, 153, 153, 158, 158, 170, 170, 252, 252, 261, 261, 267, 267, 268, 268, 270, 270, 274, 274, 282, 282, 291, 291, 338, 338, 343, 343, 898, 898, 912, 912], "Z": [47, 47, 48, 48, 51, 51, 62, 62, 65, 65, 67, 70, 74, 74, 78, 78, 79, 80, 80, 80, 88, 88, 90, 91, 101, 101, 113, 114, 149, 149, 153, 153, 158, 158, 170, 171, 252, 252, 261, 262, 267, 267, 267, 268, 270, 271, 274, 274, 282, 282, 291, 291, 338, 338, 343, 343, 897, 897, 912, 912], "A": [47, 47, 49, 49, 52, 52, 62, 62, 63, 63, 68, 68, 74, 74, 78, 78, 78, 78, 81, 81, 88, 88, 92, 92, 102, 102, 113, 113, 149, 149, 153, 153, 158, 158, 170, 170, 252, 252, 261, 261, 267, 267, 267, 267, 270, 270, 274, 274, 282, 282, 291, 291, 338, 338, 343, 343, 898, 898, 912, 912]}, "dispersion_cm-1": {"(ζ, 0, 0)": {"ζ = 0": [0, 0, 0, 21, 32, 41, 41, 46, 48, 48, 53, 61, 61, 66, 71, 71, 73, 73, 76, 78, 81, 81, 81, 82, 87, 88, 93, 93, 117, 118, 122, 123, 140, 140, 154, 154, 183, 185, 189, 194, 256, 257, 257, 257, 261, 262, 263, 264, 268, 276, 297, 300, 308, 316, 322, 340, 618, 619, 619, 619], "ζ = 1/4*": [11, 12, 15, 23, 29, 37, 40, 46, 48, 48, 53, 59, 61, 66, 69, 72, 73, 75, 76, 79, 80, 81, 82, 83, 86, 87, 93, 93, 118, 118, 122, 122, 140, 140, 154, 154, 184, 185, 189, 193, 256, 257, 257, 257, 261, 261, 263, 264, 271, 276, 292, 295, 311, 316, 327, 339, 618, 618, 619, 619], "ζ = 1/2": [20, 20, 21, 21, 30, 30, 42, 42, 48, 48, 56, 56, 63, 63, 70, 70, 75, 75, 80, 80, 81, 81, 82, 82, 85, 85, 93, 93, 118, 118, 122, 122, 140, 140, 154, 154, 184, 184, 191, 191, 256, 256, 257, 257, 261, 261, 263, 263, 275, 275, 290, 290, 314, 314, 334, 334, 618, 618, 619, 619]}, "(ζ, ζ, 0)": {"ζ = 0": [0, 0, 0, 21, 32, 41, 41, 46, 48, 48, 53, 61, 61, 66, 71, 71, 73, 73, 76, 78, 81, 81, 81, 82, 87, 88, 93, 93, 117, 118, 122, 123, 140, 140, 154, 154, 183, 185, 189, 194, 256, 257, 257, 257, 261, 262, 263, 264, 268, 276, 297, 300, 308, 316, 322, 340, 618, 619, 619, 619], "ζ = 1/4*": [15, 15, 21, 27, 27, 32, 39, 45, 47, 48, 56, 59, 61, 66, 70, 73, 73, 76, 76, 79, 80, 81, 81, 84, 84, 87, 93, 93, 118, 118, 122, 122, 139, 140, 154, 154, 184, 185, 189, 193, 256, 257, 257, 257, 261, 261, 263, 264, 271, 277, 284, 291, 313, 316, 332, 340, 618, 618, 619, 619], "ζ = 1/2": [23, 23, 23, 23, 35, 35, 35, 35, 46, 46, 60, 60, 62, 62, 72, 72, 73, 73, 78, 78, 81, 81, 81, 81, 86, 86, 92, 92, 118, 118, 122, 122, 140, 140, 154, 154, 185, 185, 189, 189, 255, 255, 257, 257, 261, 261, 264, 264, 273, 273, 281, 281, 315, 315, 339, 339, 618, 618, 619, 619]}, "(0, 0, ζ)": {"ζ = 0": [0, 0, 0, 21, 32, 41, 41, 46, 48, 48, 53, 61, 61, 66, 71, 71, 73, 73, 76, 78, 81, 81, 81, 82, 87, 88, 93, 93, 117, 117, 123, 134, 140, 140, 154, 154, 184, 185, 189, 189, 256, 257, 257, 257, 261, 261, 264, 265, 268, 276, 276, 300, 308, 317, 322, 322, 618, 618, 619, 820], "ζ = 1/4*": [35, 35, 40, 41, 41, 45, 55, 60, 60, 60, 65, 68, 73, 73, 74, 77, 77, 77, 78, 80, 82, 84, 84, 85, 97, 97, 104, 108, 144, 146, 153, 153, 158, 158, 168, 170, 228, 238, 238, 248, 259, 261, 261, 264, 264, 265, 268, 273, 274, 281, 281, 285, 302, 306, 307, 307, 786, 786, 803, 873], "ζ = 1/2": [47, 47, 48, 48, 51, 51, 62, 62, 65, 65, 67, 70, 74, 74, 78, 78, 79, 80, 80, 80, 88, 88, 90, 91, 101, 101, 113, 114, 149, 149, 153, 153, 158, 158, 170, 171, 252, 252, 261, 262, 267, 267, 267, 268, 270, 271, 274, 274, 282, 282, 291, 291, 338, 338, 343, 343, 897, 897, 912, 912]}}, "density_of_states": {"bin_width_cm-1": 50, "percent_of_modes": [10, 33, 8, 10, 2, 23, 7, 0, 0, 0, 0, 0, 1, 1, 1, 1, 1, 2, 1]}, "mean_frequency_cm-1": 195, "mean_frequency_by_element_cm-1": {"Nb": 216, "O": 418, "Br": 114}, "debye_temperature_of_the_mean_frequency_K": 375, "widest_gap_cm-1": 274, "branch_groups": [{"branches": 36, "range_cm-1": [0, 172], "kinetic_energy_percent": {"Br": 84, "Nb": 14}}, {"branches": 20, "range_cm-1": [183, 344], "kinetic_energy_percent": {"O": 38, "Nb": 34, "Br": 28}}, {"branches": 4, "range_cm-1": [618, 913], "kinetic_energy_percent": {"O": 91}}], "zero_point_energy_meV_per_atom": 36.3, "vibrational_free_energy_meV_per_atom": {"50 K": 35, "100 K": 29, "200 K": 7, "298 K": -26, "600 K": -169, "1000 K": -417}, "vibrational_entropy_J_per_K_mol_atoms": {"50 K": 6.5, "100 K": 15.2, "200 K": 27.9, "298 K": 36.6, "600 K": 53.0, "1000 K": 65.5}, "isochoric_heat_capacity_J_per_K_mol_atoms": {"50 K": 9.5, "100 K": 15.7, "200 K": 20.7, "298 K": 22.5, "600 K": 24.2, "1000 K": 24.6}, "isochoric_specific_heat_at_298_K_J_per_g_K": 0.323, "mean_on_site_force_constant_N_per_m": {"Nb": 367, "O": 226, "Br": 87}, "rms_displacement_along_one_axis_at_298_K_Å": {"Nb": 0.112, "O": 0.127, "Br": 0.142}, "rms_displacement_along_one_axis_at_0_K_Å": {"Nb": 0.039, "O": 0.063, "Br": 0.052}, "rms_displacement_by_axis_at_298_K_Å": {"Nb": {"c": 0.075, "perpendicular to c": 0.127}, "O": {"c": 0.079, "perpendicular to c": 0.146}, "Br": {"c": 0.143, "perpendicular to c": 0.142}}}, "ground_state": {"method": "r²SCAN+rVV10", "program": "dft", "energy_above_hull_meV_per_atom": 0, "magnetic_order": "none"}, "notes_on_the_results": {"notes": ["The zone's boundary is listed only where a wave doubles the cell. The softest mode there has 68% of its kinetic energy on Br and 27% on Nb, and moves the atoms mostly perpendicular to c.", "The displacements are rough, since they rest on long waves that slide layers, chains or molecules past one another."]}, "run_times": {"this_property": ["r²SCAN+rVV10 single point (20 atoms, 48 k-points): 19 s on 4 vCPUs (AMD EPYC).", "r²SCAN+rVV10 single point, 75 runs: from 10 s (20 atoms, 48 k-points) to 36 s (40 atoms, 24 k-points) on 16 vCPUs (AMD EPYC), summing to 30 min.", "r²SCAN DFPT permittivity and Born charges with their ground state (20 atoms, 32 k-points, further k-points of its own for the field's response): 31 s on 16 vCPUs (AMD EPYC).", "phonopy, phonon spectrum and thermal properties from given force constants (20 atoms): 3 s on 4 vCPUs (AMD EPYC).", "phonopy, phonon density of states from given force constants (20 atoms): 2 s on 4 vCPUs (AMD EPYC).", "phonopy, phonon dispersion from given force constants (20 atoms): 3 s on 4 vCPUs (AMD EPYC).", "Together these used 8.1 vCPU-hours."]}}